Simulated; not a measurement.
{"formula": "LiTl3O4", "space_group": "I-42m", "property": "Bader charges", "method": {"name": "r²SCAN, with Bader's analysis of the density", "program": "our DFT code", "known_error": "In our tests on over 100 crystals, our DFT code's and VASP's mean charges of an element differed by 0.01 e in the median, and by about 0.3 e at most, in perchlorates, where our DFT code's match a calculation with all the electrons."}, "notes": ["Sites are numbered by element in the order of the structure's list, and are given only where an element's atoms differ by 0.05 e or more.", "A Bader charge is not an oxidation state: in a salt it's usually smaller, and in an alloy it also counts how the atoms share the space.", "Our own script averages the atoms' charges, and gives any maximum of the density on a bond between two like atoms of a non-metal or metalloid to those atoms.", "The values leave out spin–orbit coupling."], "caution": "The crystal's structure or ground state is in some doubt; see the notes after the results.", "values": {"mean_charges_e": {"Li": 0.9, "Tl": 1.19, "O": -1.12}, "charges_of_unlike_sites_e": {"Tl1": 0.81, "Tl2": 1.38}, "mean_basin_volumes_Å3": {"Li": 3.3, "Tl": 22.0, "O": 15.7}}, "structure": {"cell": {"a": 5.138, "c": 9.999}, "sites": [["Li", "2a", 0, 0, 0], ["Tl", "2b", 0, 0, 0.5], ["Tl", "4d", 0, 0.5, 0.25], ["O", "8i", 0.2127, 0.2127, 0.131]], "relaxed_in": "r²SCAN", "starting_structure": "a calculated one from the Alexandria database"}, "ground_state": {"method": "r²SCAN", "program": "our DFT code", "energy_above_hull_meV_per_atom": 106, "magnetic_order": "none"}, "notes_on_the_results": {"notes": ["The remaining notes are on the crystal's structure and ground state.", "In r²SCAN, a gap as narrow as this crystal's is often half the real one, or less."]}, "run_times": {"this_property": ["Our DFT code, r²SCAN single point with Bader charges (8 atoms, 288 k-points): 5 s on 4 vCPUs (AMD EPYC)."]}}